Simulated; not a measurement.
{"formula": "VTe2", "space_group": "P-6m2", "property": "relaxed structure and formation energy", "method": {"name": "r²SCAN+rVV10", "program": "dft", "known_error": "On layered crystals in our tests, it missed measured formation enthalpies by 0.08 eV per atom and volumes by 1.9% on average. Its competing phases and elements may have used any of our builds. Put on one zero, their energies agreed within 0.13 meV per atom in nine of ten, but about one magnetic run in fifty ended in another state."}, "notes": ["A learned potential took the relaxation's first steps, and DFT finished it. No distortion of lower symmetry was looked for, except any that an order of spins or orbitals brings, so the crystal may be unstable against one.", "The values with spin–orbit coupling rest on a further run, with no atom moved and the spins started along c. All the others leave it out.", "The hull is built from a list of measured and predicted phases of these elements, in the same method. Most of those were relaxed by a learned potential and then loosely by DFT, which in a few left the potential's cell as it was.", "In our tests the cohesive energies of 22 transition metals missed by 0.4 eV per atom on average, and a compound carries its elements' errors in proportion.", "A label such as V1 counts that element's sites, in the structure's order.", "The formation energy is relative to bcc V and trigonal Te.", "r²SCAN+rVV10 can give a metal moments that are too large, or that the real one lacks, and can choose the wrong order."], "caution": "Some of these results are doubtful; see the notes after them.", "structure": {"cell": {"a": 3.624, "c": 27.446}, "sites": [["V", "1a", 0, 0, 0], ["V", "1d", "1/3", "2/3", 0.5], ["V", "2g", 0, 0, 0.2496], ["Te", "2g", 0, 0, 0.4372], ["Te", "2h", "1/3", "2/3", 0.0628], ["Te", "2i", "2/3", "1/3", 0.187], ["Te", "2i", "2/3", "1/3", 0.3126]], "relaxed_in": "r²SCAN+rVV10", "before_relaxation": {"source": "a calculated one from the Open Quantum Materials Database", "space_group": "P-6m2", "cell": {"a": 3.603, "c": 27.584}, "sites": [["V", "1a", 0, 0, 0], ["V", "1d", "1/3", "2/3", 0.5], ["V", "2g", 0, 0, 0.25], ["Te", "2g", 0, 0, 0.437], ["Te", "2h", "1/3", "2/3", 0.0629], ["Te", "2i", "2/3", "1/3", 0.1873], ["Te", "2i", "2/3", "1/3", 0.3131]]}}, "values": {"formation_energy_eV_per_atom": -0.409, "energy_above_hull_meV_per_atom": 138, "cohesive_energy_eV_per_atom": 3.72, "band_gap_eV": 0.0, "states_at_fermi_level_per_eV_per_atom": 0.19, "unenhanced_sommerfeld_coefficient_mJ_per_K2_per_mol_of_atoms": 0.45, "density_g_per_cm3": 6.52, "volume_Å3_per_atom": 26.01, "magnetic_order": "ferrimagnetic", "kind_of_order_is_decided_in_this_method": false, "net_moment_μB_per_formula_unit": 0.0, "formation_energy_with_spin_orbit_eV_per_atom": -0.404, "band_gap_with_spin_orbit_eV": 0.0, "states_at_fermi_level_with_spin_orbit_per_eV_per_atom": 0.19, "dimensions_of_bonding": 2, "is_polar": false, "nearest_neighbours_Å": {"V–Te": 2.71}, "neighbours": {"V1, V2 and V3": "6 Te at 2.71 Å [VTe₆ trigonal prism]", "Te1, Te2, Te3 and Te4": "3 V at 2.71 Å"}, "shortest_distances_of_other_pairs_Å": {"V–V": 3.62}, "lowest_mixture_of_other_formulas": [{"formula": "V5Te8", "space_group": "C2/m", "share_of_atoms": 0.867, "formation_energy_eV_per_atom": -0.555, "structure_is_from": "the Materials Project"}, {"formula": "Te", "share_of_atoms": 0.133}], "energy_above_that_mixture_meV_per_atom": 72}, "measured": ["Measured on VTe2 (C2/m): volume 24.47 Å³/atom (diffraction)."], "notes_on_the_results": {"notes": ["The states at the Fermi level are averaged over about 0.1 eV. Its bands overlap so little that this average may be what gives it most of them, so they and the Sommerfeld coefficient are only rough.", "Through its 6 Te, each V shares edges with 6 V.", "The strongest bonds, judged by their lengths, form layers, and the shortest contact between those is Te–Te at 4.00 Å.", "The crystal lies 138 meV per atom above another structure of this formula, one built by analogy with a form of MnTe₂, in space group Pa-3. That structure has a formation energy of −0.547 eV per atom and 25.7 Å³ per atom, and is listed with 12 atoms in its primitive cell. On its own mesh of k-points, that structure's gap is 0.5 eV in r²SCAN+rVV10 (a full calculation may find another magnetic order, and a gap that differs by about 1 eV).", "Another structure of this formula, one from the Materials Project in space group P-3m1, lies 34 meV per atom below the crystal.", "The magnetic order is undecided, since the lowest states are too close to rank with confidence. Its opposed V moments are equal, as in an antiferromagnet, and it counts as ferrimagnetic only because no symmetry relates their sites.", "The V ions lie on a symmetry axis and, by a rough count from the net moment, may have their d level partly filled, and no run started from a Jahn–Teller distortion that alternates from ion to ion. So r²SCAN+rVV10 could have missed a gap that needs such a distortion, or an order of the orbitals or charges.", "It has no gap, as the valence and conduction bands overlap, by at least 0.13 eV.", "With spin–orbit coupling it has no gap, as the valence and conduction bands, of both spins together, overlap by at least 0.14 eV. Without it there is none, as they overlap by at least 0.13 eV. The two overlaps come from different k-points, so a change in them needn't all be the coupling's.", "Its bands, in r²SCAN+rVV10, touch or overlap only slightly, and that functional can close a real gap."]}, "run_times": {"relaxation_and_ground_state": ["The learned potential PET-OMat, first guess at the structure, which DFT may not use (12 atoms): 9 s on 4 vCPUs (AMD EPYC).", "r²SCAN+rVV10 single point, 2 runs (12 atoms): 16 s (49 k-points, spin-polarised) and 18 s (242 k-points, light settings) on 4 vCPUs (AMD EPYC).", "r²SCAN+rVV10 single point, 11 runs (spin-polarised, light settings): from 11 s (12 atoms, 242 k-points) to 1.8 min (48 atoms, 72 k-points) on 16 vCPUs (AMD EPYC), summing to 7.8 min.", "r²SCAN+rVV10 relaxation, 3 runs (12 atoms, spin-polarised): from 21 s (392 k-points, 2 steps) to 1.9 min (242 k-points, 12 steps) on 16 vCPUs (AMD EPYC), summing to 3.6 min.", "r²SCAN+rVV10 single point with band energies, 4 runs (12 atoms, 392 k-points, spin-polarised): from 29 s (bands at 16 k-points) to 2.2 min (bands at 248 k-points) on 16 vCPUs (AMD EPYC), summing to 4.0 min.", "r²SCAN+rVV10 single point with density of states (12 atoms, 128 k-points, 1,024-point k-mesh for the density of states, spin-polarised): 38 s on 16 vCPUs (AMD EPYC).", "r²SCAN+rVV10+SOC single point with density of states (12 atoms, 128 k-points, 1,024-point k-mesh for the density of states): 1.7 min on 16 vCPUs (AMD EPYC).", "r²SCAN+rVV10+SOC single point with band energies (12 atoms, 128 k-points, bands at 14 k-points): 39 s on 16 vCPUs (AMD EPYC).", "Together these used 4.9 vCPU-hours."]}}